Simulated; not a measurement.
{"formula": "MnGa2S4", "space_group": "P-42m", "property": "phonon spectrum", "method": {"name": "harmonic phonons by finite displacements in r²SCAN", "program": "The DFT code for the forces and phonopy 4.13 for the interpolation, with our own scripts for the force constants and sums", "known_error": "In our tests of r²SCAN on magnetic insulators, mostly with a U, the highest optical frequency at Γ, without any longitudinal shift, was typically 1% from the measured one and at worst 35% (17 crystals), and the entropy, which lacks the spins' part, up to 22% too low (4)."}, "notes": ["The force constants are from frozen waves at 6 distinct wavevectors, on a superlattice that is at least 10 Å across.", "The LO–TO splitting is from Born charges and ε∞ found by perturbation theory with PBEsol+U, on the crystal as relaxed in PBEsol+U, with a U of 3.9 eV on Mn, so the longitudinal modes and the highest frequency are less sure than the rest.", "The optical frequencies at Γ are without the shift of the longitudinal modes.", "The sums over the modes are given whether or not the crystal survives to each temperature, and leave out anharmonicity, thermal expansion and the spins' part.", "An instability between the calculated wavevectors could be missed, as could a weak one to a uniform strain.", "The Debye temperature is that of a Debye spectrum with the same mean frequency, and can lie far from the usual one, which rests on the sound waves.", "The dispersion's lines are in the reciprocal axes of the conventional cell, and run from Γ up to the wave that doubles the primitive cell. A point with * is interpolated, which is least sure for the lowest branches, and can make a real mode imaginary. At ζ = 0 the longitudinal modes have their shift for that direction.", "The remaining notes are on the crystal's structure and ground state.", "r²SCAN can choose the wrong magnetic order, or give one to a crystal that really has none."], "caution": "The crystal's structure or ground state is in some doubt; see the notes after the results.", "structure": {"cell": {"a": 5.189, "c": 5.627}, "sites": [["Mn", "1a", 0, 0, 0], ["Ga", "2f", 0.5, 0, 0.5], ["S", "4n", 0.2627, 0.2627, 0.2559]], "relaxed_in": "r²SCAN", "starting_structure": "a calculated one from the Alexandria database"}, "values": {"has_imaginary_modes": false, "highest_frequency_cm-1": 391, "optical_frequencies_at_gamma_cm-1": [97, 97, 105, 135, 143, 143, 248, 270, 270, 284, 311, 311, 328, 328, 336, 340, 345, 347], "highest_longitudinal_frequency_at_gamma_cm-1": 389, "frequencies_at_zone_boundary_cm-1": {"A": [52, 61, 61, 77, 96, 102, 102, 121, 206, 256, 256, 276, 279, 305, 315, 318, 330, 330, 345, 356, 356], "Z": [54, 54, 88, 99, 99, 114, 145, 145, 154, 236, 255, 262, 262, 315, 315, 328, 328, 335, 353, 359, 391], "M": [56, 84, 89, 89, 103, 103, 129, 139, 178, 245, 246, 246, 292, 309, 316, 328, 330, 330, 351, 366, 366], "R": [58, 82, 102, 106, 116, 118, 120, 146, 166, 233, 250, 252, 267, 320, 322, 328, 342, 345, 347, 351, 364], "X": [71, 75, 100, 101, 114, 116, 136, 145, 150, 226, 254, 265, 275, 315, 321, 323, 331, 343, 348, 363, 368]}, "dispersion_cm-1": {"(ζ, 0, 0)": {"ζ = 0": [0, 0, 0, 97, 98, 105, 135, 143, 149, 248, 270, 272, 284, 311, 327, 328, 336, 340, 345, 347, 368], "ζ = 1/8*": [21, 30, 37, 99, 101, 105, 132, 145, 151, 245, 269, 269, 283, 313, 324, 328, 338, 340, 345, 348, 369], "ζ = 1/4*": [41, 56, 72, 99, 107, 108, 129, 147, 153, 238, 263, 267, 280, 315, 320, 326, 338, 343, 343, 354, 369], "ζ = 3/8*": [59, 75, 95, 101, 108, 114, 131, 146, 153, 230, 257, 265, 277, 317, 319, 325, 333, 343, 347, 360, 369], "ζ = 1/2": [71, 75, 100, 101, 114, 116, 136, 145, 150, 226, 254, 265, 275, 315, 321, 323, 331, 343, 348, 363, 368]}, "(ζ, ζ, 0)": {"ζ = 0": [0, 0, 0, 97, 98, 105, 135, 143, 149, 248, 270, 272, 284, 311, 327, 328, 336, 340, 345, 347, 368], "ζ = 1/8*": [26, 35, 60, 98, 105, 105, 133, 141, 155, 243, 263, 272, 282, 312, 324, 325, 340, 340, 342, 351, 370], "ζ = 1/4*": [46, 69, 96, 101, 104, 112, 130, 135, 164, 236, 250, 267, 282, 315, 319, 324, 336, 337, 346, 359, 370], "ζ = 3/8*": [58, 88, 93, 97, 102, 104, 126, 137, 173, 238, 246, 257, 287, 312, 317, 326, 331, 333, 350, 365, 368], "ζ = 1/2": [56, 84, 89, 89, 103, 103, 129, 139, 178, 245, 246, 246, 292, 309, 316, 328, 330, 330, 351, 366, 366]}, "(0, 0, ζ)": {"ζ = 0": [0, 0, 0, 97, 97, 105, 140, 143, 143, 248, 270, 270, 289, 311, 311, 328, 328, 336, 340, 345, 389], "ζ = 1/8*": [20, 20, 32, 98, 98, 106, 142, 143, 143, 247, 269, 269, 283, 312, 312, 328, 328, 338, 341, 346, 389], "ζ = 1/4*": [38, 38, 61, 98, 98, 109, 144, 144, 146, 244, 266, 266, 270, 313, 313, 328, 328, 337, 350, 350, 390], "ζ = 3/8*": [50, 50, 81, 99, 99, 112, 145, 145, 151, 239, 259, 263, 263, 314, 314, 328, 328, 336, 352, 356, 391], "ζ = 1/2": [54, 54, 88, 99, 99, 114, 145, 145, 154, 236, 255, 262, 262, 315, 315, 328, 328, 335, 353, 359, 391]}}, "density_of_states": {"bin_width_cm-1": 20, "percent_of_modes": [0, 1, 3, 6, 7, 12, 7, 3, 2, 1, 0, 4, 7, 7, 1, 7, 14, 11, 6, 0]}, "mean_frequency_cm-1": 224, "mean_frequency_by_element_cm-1": {"Mn": 167, "Ga": 180, "S": 260}, "debye_temperature_of_the_mean_frequency_K": 429, "widest_gap_cm-1": 20, "branch_groups": [{"branches": 9, "range_cm-1": [0, 206], "kinetic_energy_percent": {"Ga": 43, "S": 35, "Mn": 22}}, {"branches": 4, "range_cm-1": [226, 292], "kinetic_energy_percent": {"S": 65, "Mn": 19, "Ga": 16}}, {"branches": 8, "range_cm-1": [305, 391], "kinetic_energy_percent": {"S": 78, "Ga": 18}}], "zero_point_energy_meV_per_atom": 41.6, "vibrational_free_energy_meV_per_atom": {"50 K": 41, "100 K": 38, "200 K": 23, "298 K": -2, "600 K": -119, "1000 K": -333}, "vibrational_entropy_J_per_K_mol_atoms": {"50 K": 2.8, "100 K": 8.8, "200 K": 20.0, "298 K": 28.4, "600 K": 44.8, "1000 K": 57.3}, "isochoric_heat_capacity_J_per_K_mol_atoms": {"50 K": 5.5, "100 K": 12.2, "200 K": 19.7, "298 K": 22.3, "600 K": 24.2, "1000 K": 24.7}, "isochoric_specific_heat_at_298_K_J_per_g_K": 0.483, "mean_on_site_force_constant_N_per_m": {"Mn": 117, "Ga": 178, "S": 146}, "rms_displacement_along_one_axis_at_298_K_Å": {"Mn": 0.109, "Ga": 0.099, "S": 0.102}, "rms_displacement_along_one_axis_at_0_K_Å": {"Mn": 0.05, "Ga": 0.044, "S": 0.052}, "rms_displacement_by_axis_at_298_K_Å": {"Mn": {"c": 0.095, "perpendicular to c": 0.115}, "Ga": {"c": 0.106, "perpendicular to c": 0.095}, "S": {"c": 0.102, "perpendicular to c": 0.101}}}, "ground_state": {"method": "r²SCAN", "program": "dft", "energy_above_hull_meV_per_atom": 10, "magnetic_order": "antiferromagnetic"}, "notes_on_the_results": {"notes": ["The zone's boundary is listed only where a wave doubles the cell. The softest mode there has 67% of its kinetic energy on Ga and 33% on S, and moves the atoms mostly perpendicular to c. Ga moves furthest.", "The forces are those of its calculated antiferromagnetic order at 0 K.", "The remaining notes are on the crystal's structure and ground state.", "The crystal lies 10 meV per atom above another structure of this formula, one from the Materials Project in space group I-4.", "Without a U, the gap in r²SCAN of a compound with moments on an open d shell can be several times too narrow."]}, "run_times": {"this_property": ["r²SCAN single point (14 atoms, 108 k-points, spin-polarised): 45 s on 4 vCPUs (Intel Xeon).", "r²SCAN single point, 31 runs (spin-polarised): from 14 s (14 atoms, 108 k-points) to 55 s (28 atoms, 54 k-points) on 16 vCPUs, summing to 18 min.", "PBEsol+U single point, 2 runs (14 atoms, spin-polarised): 11 s (36 k-points) and 24 s (175 k-points) on 4 vCPUs (Intel Xeon).", "PBEsol+U relaxation (14 atoms, 36 k-points, spin-polarised, 6 steps): 25 s on 4 vCPUs (Intel Xeon).", "PBEsol+U single point with band energies (14 atoms, 175 k-points, bands at 39 k-points, spin-polarised): 15 s on 16 vCPUs (Intel Xeon).", "PBEsol+U single point with band energies (14 atoms, 175 k-points, bands at 7 k-points, spin-polarised): 24 s on 4 vCPUs (Intel Xeon).", "PBEsol+U DFPT permittivity and Born charges with their ground state (14 atoms, 48 k-points, further k-points of its own for the field's response, spin-polarised): 69 s on 16 vCPUs (Intel Xeon).", "phonopy, phonon spectrum and thermal properties from given force constants (7 atoms): 2 s on 4 vCPUs (AMD EPYC).", "phonopy, phonon density of states from given force constants (7 atoms): 1 s on 4 vCPUs (AMD EPYC).", "phonopy, phonon dispersion from given force constants (7 atoms): 1 s on 4 vCPUs (AMD EPYC).", "Together these used 5.3 vCPU-hours."]}}